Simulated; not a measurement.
{"formula": "Li2AgUCl8", "space_group": "P-1", "property": "band gap", "method": {"name": "HSE06, without phonons or spin–orbit coupling", "program": "dft", "known_error": "We have no test on such magnets, and in our tests on four magnetic dioxides of actinides HSE06 missed the measured gap by 0.3 eV on average."}, "notes": ["The least direct gap is taken within one spin.", "Spin–orbit coupling, which is left out, splits a partly filled f shell, and may change this gap markedly.", "Coordinates of k are in the reciprocal axes of the conventional cell.", "The remaining notes are on the crystal's structure and ground state.", "The ground state's moments on uranium are the spins alone, without the orbital moments that spin–orbit coupling brings. The real moments on uranium, and their order, may be quite different, or they may vanish.", "r²SCAN+U can choose the wrong magnetic order, or give one to a crystal that really has none."], "caution": "The crystal's structure or ground state is in some doubt; see the notes after the results.", "structure": {"cell": {"a": 6.388, "b": 6.735, "c": 8.694, "alpha": 70.02, "beta": 86.6, "gamma": 71.88}, "sites": [["Li", "2i", 0.4396, 0.3639, 0.1661], ["Ag", "1a", 0, 0, 0], ["U", "1b", 0, 0, 0.5], ["Cl", "2i", 0.0868, 0.223, 0.6515], ["Cl", "2i", 0.1043, 0.248, 0.2272], ["Cl", "2i", 0.3762, 0.7458, 0.045], ["Cl", "2i", 0.3957, 0.7432, 0.5584]], "relaxed_in": "r²SCAN+U (U = 1 eV on uranium)", "starting_structure": "a calculated one from the Alexandria database"}, "values": {"band_gap_eV": 2.14, "gap_type": "indirect", "valence_top_at": "zone-boundary point k = (0, 0.5, 0.5)", "conduction_bottom_at": "zone-boundary point k = (0, 0, 0.5)", "least_direct_gap_eV": 2.19, "least_direct_gap_at": "zone-boundary point k = (0, 0, 0.5)", "band_gap_with_spin_orbit_eV": null, "sizes_of_the_largest_moments_within_atomic_spheres_μB": {"U": 1.06}}, "ground_state": {"method": "r²SCAN+U", "program": "dft", "energy_above_hull_meV_per_atom": 45, "band_gap_eV": 0.96, "band_gap_with_spin_orbit_eV": 0.81, "magnetic_order": "ferromagnetic", "kind_of_order_is_decided_in_this_method": false}, "notes_on_the_results": {"notes": ["Both edges belong to the majority spin.", "HSE06 with spin–orbit coupling isn't set up here for magnets. The change that the coupling makes in r²SCAN+U would leave a gap of 1.99 eV, but what it does to this partly filled shell there needn't hold in HSE06.", "The remaining notes are on the crystal's structure and ground state.", "The magnetic order is undecided, since the lowest states are too close to rank with confidence."]}, "run_times": {"this_property": ["HSE06 single point with band energies, 2 runs (12 atoms, 24 k-points, bands at 4 k-points, spin-polarised): 3.7 to 4.6 min each on 16 vCPUs (Intel Xeon).", "PBEsol+U single point, 2 runs (12 atoms, 12 k-points, spin-polarised): 22 to 26 s each on 4 vCPUs (Intel Xeon).", "PBEsol+U search for the lowest filling of the orbitals (12 atoms, 12 k-points, spin-polarised, light settings): 2.4 min on 4 vCPUs (Intel Xeon).", "Together these used 2.4 vCPU-hours."]}}